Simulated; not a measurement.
{"formula": "FeO2H", "space_group": "Cmcm", "property": "altermagnetism and spin splitting", "method": {"name": "r²SCAN+U (U = 2.5 eV on Fe)", "program": "dft", "known_error": "Its classing of a given order agreed with a second analysis for all 137 antiferromagnets in our tests, so it is as sure as the calculated order and structure."}, "notes": ["These values belong to the calculated collinear order, which may well not be the real one, and another order would have others.", "The remaining notes are on the crystal's structure and ground state.", "A real form can lie above another if it is made at high pressure or temperature. DFT can also misrank two forms, as r²SCAN puts rutile above anatase, and hcp Co above bcc.", "In our tests on oxides, the gap in r²SCAN with a U missed measured ones by 0.5 eV on average, and was about as often too wide as too narrow.", "r²SCAN+U can choose the wrong magnetic order, or give one to a crystal that really has none."], "structure": {"cell": {"a": 3.066, "b": 11.876, "c": 3.866}, "sites": [["Fe", "4c", 0, 0.3275, 0.25], ["O", "4c", 0, 0.7073, 0.25], ["O", "4c", 0, 0.9389, 0.25], ["H", "4a", 0, 0, 0]], "relaxed_in": "r²SCAN+U (U = 2.5 eV on Fe)", "starting_structure": "a calculated one from the Materials Project"}, "values": {"is_altermagnet": false, "largest_spin_moment_within_a_sphere_μB": 3.96}, "measured": ["Measured on FeHO2 (Pnma): ordered moment 3.8 μB (powder, for Fe, quoted from Bocquet and Kennedy).", "Measured on FeHO2 (Pnma): ordered moment 3.64 μB (for Fe, at 65 K, by neutron diffraction, on a powder).", "Measured on FeO(OH) (α (goethite), Pnma): ordered moment 4 μB (for Fe)."], "ground_state": {"method": "r²SCAN+U", "program": "dft", "energy_above_hull_meV_per_atom": 60, "magnetic_order": "antiferromagnetic"}, "notes_on_the_results": {"notes": ["In the calculated order, spins are opposed in 1/3 of the Fe–Fe pairs at 3.07 Å and in all at 3.87 Å. The real crystal's pattern can be another.", "It isn't an altermagnet, since a translation takes one spin's atoms to the other's, which makes the two spins' bands the same at every k-point. None of the orders that were searched is one.", "The remaining notes are on the crystal's structure and ground state.", "The crystal lies 60 meV per atom above another structure of this formula, a measured one (COD 2211652) in space group Pnma."]}}